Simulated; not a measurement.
{"material": "NbC on AlGaAs₂(001)", "family": "semiconductors under one contact", "design": {"semiconductor": "AlGaAs2", "face": "(001)", "contact": "NbC"}, "name": "NbC on AlGaAs₂(001)", "semiconductor": "AlGaAs2", "semiconductor_face": "(001)", "contact": "NbC", "contact_structure": "rock salt", "contact_space_group": "Fm-3m", "spin": "none, so any magnetic order is left out", "terminating_element": null, "segregated_element": null, "method": "Periodic cells of alternating semiconductor and contact, each with two interfaces and its own orientation of the contact, which takes the strain. The learned potential PET-MAD chose each cell's endings and arrangement. Our DFT code then relaxed all but the semiconductor's middle in r²SCAN (PAW, 480 eV). A barrier joins r²SCAN's Fermi level to the bulk's HSE06 band edges through the electrostatic potential in that middle, with spin–orbit coupling in the valence edge. It and the interface energy are means of the cell's two interfaces. The interface energy is against the bulk semiconductor and the strained contact, whose strain energy is the learned potential's, at the chemical potentials given, which are in the middle of any range that is left free, and against the pure element for any added atoms. That with no reservoir has each cell at the potentials that favour it least, of those that the two crystals allow with the difference between the two mixed elements held as given. A relaxation has settled once its forces are under 0.12 eV/Å and the next step promises under 0.03 eV, or once they are under 0.35 eV/Å and two steps have gained under 0.03 eV.", "check_against_measurements": {"summary": "The calculated electron barriers were compared with 84 published values, for cleanly laid metals and a few silicides on 16 semiconductors, and their difference between two semiconductors under one contact was 0.42 eV off (root mean square), or 0.38 eV without two partly finished cases. Diamond, SiC, GaN and ZnO were then set aside, as their barriers had been 0.6 to 1.2 eV off in separate checks of changing the contact, and on the other eleven it was 0.30 eV off, against 0.58 eV for predicting none, with barriers that were 0.16 eV too low on average, and nearly 0.4 eV on ZnS, ZnTe and CdTe. The difference between two contacts on one III–V crystal was worse than predicting none, and so was that between two nitrides or other such compounds on Si or Ge. On Ge, counting a later comparison, six of the seven contacts that were calculated under 0.35 eV measure 0.49 to 0.60. The ordered alloys, InAs, GaSb, AlSb, AlP, BP, BAs, BeTe, CdSe, the polar faces of CdS, compound contacts on any of these but Si and Ge, hole barriers, interface energies and the effect of changing the face are unchecked.", "properties": {"electron barrier": {"bar": "missed, with an error in a change of 0.42 eV, against a bar of 0.40 and 1.50 for predicting no change, once two partly finished cases are counted", "least_change_taken_as_resolved": "0.45 eV"}}, "failed": {"a barrier's change between two contacts on one III–V crystal": "an error in a change of 0.22 eV, against a bar of 0.40 and 0.17 for predicting no change", "a barrier's change between two nitrides or other such compounds on Si or Ge": "an error in a change of 0.36 eV, against a bar of 0.40 and 0.26 for predicting no change"}}, "notes": ["with one cell, the barrier is that of the arrangement found, and another search could give a different one", "arsenic's chemical potential is against its layers as r²SCAN relaxed them, which lie much further apart than in grey arsenic", "every interface is clean and at 0 K; the search lets the outer 3 to 4 Å of each crystal mix, which for a reactive metal can take up most or all of the contact, as that may be only 11 Å thick", "the search is short and can miss the lowest arrangement, and the barriers have no image lowering or band bending", "the k-mesh is shifted to leave out the zone's centre, so states at a band's very edge aren't sampled; a negative barrier means that the Fermi level lies in the band, and its size is rough", "VASP supplied the band edges' small steps from the k-mesh to the true extrema, and the spin–orbit shift", "the two mixed elements' chemical potentials differ as the energies of formation of AlAs and GaAs do, or as nearly as the contact allows", "AlGaAs₂ is an ordered crystal, which stands for the alloy with equal parts", "a parent compound's calculated gap is 0.2 to 0.4 eV too narrow, so this crystal's is probably narrower than the real alloy's"], "caution": "Some of these results are doubtful; see the notes after them.", "electron_barrier_eV": 0.68, "hole_barrier_eV": 1.06, "hse06_band_gap_eV": 1.74, "interface_energy_J_per_m2": 0.74, "interface_energy_with_no_reservoir_J_per_m2": 1.58, "values_are": "means over the cells", "cells_without_a_result": 0, "barrier_standard_error_eV": 0.14, "barrier_standard_error_is": "from the 0.14 eV by which such a contact's cells usually scatter", "chemical_potentials_against_the_elements_eV": {"Al": -0.79, "Ga": -0.45, "As": -0.45, "Nb": -0.69, "C": -0.69}, "cells": [{"contact_face": "(111)", "contact_strains_percent": [3.4, -0.5], "area_angstrom2": 80.6, "formula": "C45Al20As45Ga20Nb54", "electron_barrier_eV": 0.68, "hole_barrier_eV": 1.06, "interface_energy_J_per_m2": 0.74, "k_mesh": [6, 2, 1], "largest_force_eV_per_angstrom": 0.069, "relaxation_settled": true, "thickest_mixed_layer_angstrom": 0.0, "contact_atoms": 99, "contact_atoms_over_3.6_angstrom_from_the_semiconductors": 71, "structure_from_the_learned_potential": {"lattice_angstrom": [[4.015, 4.015, 0.0], [-12.044, 8.029, 0.0], [-4.22, 1.59, 39.358]], "species": ["Nb", "Nb", "Nb", "Nb", "Nb", "Nb", "Nb", "Nb", "Nb", "C", "C", "C", "C", "C", "C", "C", "C", "C", "Nb", "Nb", "Nb", "Nb", "Nb", "Nb", "Nb", "Nb", "Nb", "As", "As", "As", "As", "As", "Al", "Al", "Al", "Al", "Al", "As", "As", "As", "As", "As", "Ga", "Ga", "Ga", "Ga", "Ga", "As", "As", "As", "As", "As", "Al", "Al", "Al", "Al", "Al", "As", "As", "As", "As", "As", "Ga", "Ga", "Ga", "Ga", "Ga", "As", "As", "As", "As", "As", "Al", "Al", "Al", "Al", "Al", "As", "As", "As", "As", "As", "Ga", "Ga", "Ga", "Ga", "Ga", "As", "As", "As", "As", "As", "Al", "Al", "Al", "Al", "Al", "As", "As", "As", "As", "As", "Ga", "Ga", "Ga", "Ga", "Ga", "As", "As", "As", "As", "As", "Nb", "Nb", "Nb", "Nb", "Nb", "Nb", "Nb", "Nb", "Nb", "C", "C", "C", "C", "C", "C", "C", "C", "C", "Nb", "Nb", "Nb", "Nb", "Nb", "Nb", "Nb", "Nb", "Nb", "C", "C", "C", "C", "C", "C", "C", "C", "C", "Nb", "Nb", "Nb", "Nb", "Nb", "Nb", "Nb", "Nb", "Nb", "C", "C", "C", "C", "C", "C", "C", "C", "C", "Nb", "Nb", "Nb", "Nb", "Nb", "Nb", "Nb", "Nb", "Nb", "C", "C", "C", "C", "C", "C", "C", "C", "C"], "cartesian_positions_angstrom": [[-2.285, 7.652, -15.832], [-5.367, 6.798, -15.824], [-3.161, 4.583, -15.803], [-10.751, 8.11, -15.8], [-7.644, 9.054, -15.789], [2.195, 3.244, -15.784], [-8.557, 5.858, -15.788], [-0.084, 5.422, -15.782], [-0.916, 2.291, -15.768], [-5.868, 8.536, -14.54], [-1.435, 4.108, -14.521], [-6.718, 5.445, -14.515], [1.746, 4.989, -14.473], [-8.99, 7.679, -14.474], [-4.507, 3.225, -14.471], [-3.587, 6.358, -14.452], [0.874, 1.911, -14.433], [-8.036, 10.804, -14.418], [-7.164, 7.253, -13.442], [-4.976, 4.987, -13.416], [-2.688, 2.773, -13.414], [-9.434, 9.449, -13.355], [0.34, 3.73, -13.335], [-4.054, 8.134, -13.344], [-0.422, 0.498, -13.313], [-6.229, 10.293, -13.315], [-1.821, 5.909, -13.309], [-2.201, 7.976, -11.37], [-10.465, 8.102, -11.347], [-5.889, 8.109, -11.353], [-1.643, 3.99, -11.341], [1.989, 3.953, -11.304], [-6.013, 6.041, -9.979], [-6.065, 10.092, -9.933], [-1.969, 5.994, -9.929], [-1.978, 1.987, -9.917], [-10.036, 10.035, -9.851], [-8.03, 6.063, -8.578], [-4.009, 5.994, -8.567], [0.022, 6.052, -8.524], [-8.025, 10.014, -8.488], [-0.005, 2.008, -8.477], [-4.013, 8.036, -7.156], [-0.002, 4.034, -7.089], [-4.017, 4.029, -7.085], [-8.031, 12.039, -7.072], [-8.017, 8.013, -7.074], [-10.03, 8.024, -5.669], [-2.023, 8.032, -5.694], [-5.997, 8.027, -5.688], [2.003, 4.015, -5.669], [-2.008, 4.022, -5.673], [-6.022, 10.037, -4.256], [-2.007, 6.022, -4.256], [-6.022, 6.022, -4.256], [-10.037, 10.037, -4.256], [-2.007, 2.007, -4.256], [-8.029, 6.022, -2.844], [0.0, 6.022, -2.844], [-4.015, 6.022, -2.844], [-8.029, 10.037, -2.844], [0.0, 2.007, -2.844], [-8.029, 8.029, -1.422], [-4.015, 4.015, -1.422], [-4.015, 8.029, -1.422], [0.0, 0.0, -1.422], [0.0, 4.015, -1.422], [-10.037, 8.029, 0.0], [-2.007, 8.029, 0.0], [-6.022, 8.029, 0.0], [2.007, 4.015, 0.0], [-2.007, 4.015, 0.0], [-6.022, 10.037, 1.411], [-2.007, 6.022, 1.411], [-6.022, 6.022, 1.411], [-10.037, 10.037, 1.411], [-2.007, 2.007, 1.411], [-8.029, 6.022, 2.822], [0.0, 6.022, 2.822], [-4.015, 6.022, 2.822], [-8.029, 10.037, 2.822], [0.0, 2.007, 2.822], [-8.029, 8.029, 4.245], [-4.015, 4.015, 4.245], [-4.015, 8.029, 4.245], [0.0, 0.0, 4.245], [0.0, 4.015, 4.245], [-10.04, 8.041, 5.694], [-2.007, 8.031, 5.675], [-6.027, 8.03, 5.674], [2.013, 3.992, 5.69], [-2.003, 4.006, 5.672], [-1.994, 6.019, 7.061], [-1.993, 1.999, 7.065], [-6.034, 10.034, 7.072], [-6.047, 6.026, 7.074], [2.002, 2.004, 7.137], [-4.016, 6.021, 8.446], [0.024, 6.003, 8.482], [-8.06, 6.006, 8.508], [-8.001, 10.004, 8.543], [-0.039, 2.024, 8.554], [-4.032, 4.009, 9.827], [-3.973, 7.998, 9.882], [4.0, 4.0, 9.905], [-8.002, 7.981, 9.947], [-0.032, 4.053, 9.955], [-5.96, 4.025, 11.324], [-5.976, 7.635, 11.352], [-2.099, 4.458, 11.36], [1.974, 3.877, 11.376], [-10.009, 8.21, 11.39], [-7.914, 7.852, 13.313], [-2.509, 6.444, 13.31], [-0.278, 4.219, 13.324], [1.893, 2.046, 13.346], [-5.752, 5.677, 13.332], [-3.429, 3.411, 13.356], [-6.998, 10.997, 13.42], [-4.803, 8.719, 13.412], [-1.251, 1.14, 13.46], [-0.779, 6.026, 14.427], [-3.928, 5.147, 14.438], [-8.378, 9.611, 14.463], [-9.254, 6.522, 14.481], [-1.668, 2.97, 14.49], [-2.998, 8.29, 14.477], [0.565, 0.695, 14.526], [-6.125, 7.46, 14.528], [1.482, 3.856, 14.552], [-4.308, 6.941, 15.768], [-5.262, 3.828, 15.785], [0.158, 2.536, 15.799], [-7.436, 6.107, 15.786], [0.97, 5.637, 15.803], [-2.104, 4.731, 15.809], [-6.602, 9.189, 15.818], [-9.67, 8.309, 15.834], [3.228, 3.36, 15.836], [1.911, 2.058, 17.133], [-6.995, 10.994, 17.126], [-0.32, 4.303, 17.118], [-1.214, 1.181, 17.103], [-2.542, 6.524, 17.108], [-3.438, 3.416, 17.106], [-4.767, 8.756, 17.092], [-5.662, 5.627, 17.096], [-7.885, 7.866, 17.129], [-1.648, 2.97, 18.408], [1.477, 3.867, 18.409], [-3.876, 5.205, 18.398], [-0.745, 6.106, 18.405], [-6.09, 7.426, 18.402], [-2.984, 8.319, 18.398], [-8.325, 9.67, 18.413], [-9.217, 6.537, 18.409], [0.575, 0.741, 18.414], [0.15, 2.539, 19.686], [3.272, 3.435, 19.689], [-2.077, 4.77, 19.682], [1.048, 5.661, 19.687], [-4.297, 6.996, 19.685], [-5.198, 3.878, 19.683], [-6.523, 9.226, 19.682], [-7.415, 6.096, 19.68], [-9.66, 8.338, 19.682], [-3.404, 3.448, 20.964], [-0.287, 4.335, 20.964], [-5.619, 5.671, 20.961], [-2.503, 6.573, 20.962], [-7.861, 7.897, 20.948], [-4.724, 8.797, 20.956], [1.95, 2.109, 20.961], [-6.967, 11.034, 20.952], [-1.165, 1.223, 20.966], [-1.615, 3.009, 22.262], [1.512, 3.903, 22.253], [-3.824, 5.236, 22.268], [-0.707, 6.128, 22.256], [-6.061, 7.461, 22.239], [-2.936, 8.355, 22.274], [-8.286, 9.701, 22.236], [-9.189, 6.569, 22.241], [0.622, 0.78, 22.267]]}, "structure_relaxed_in_r2scan": {"lattice_angstrom": [[4.015, 4.015, 0.0], [-12.044, 8.029, 0.0], [-4.231, 1.61, 39.261]], "species": ["Nb", "Nb", "Nb", "Nb", "Nb", "Nb", "Nb", "Nb", "Nb", "C", "C", "C", "C", "C", "C", "C", "C", "C", "Nb", "Nb", "Nb", "Nb", "Nb", "Nb", "Nb", "Nb", "Nb", "As", "As", "As", "As", "As", "Al", "Al", "Al", "Al", "Al", "As", "As", "As", "As", "As", "Ga", "Ga", "Ga", "Ga", "Ga", "As", "As", "As", "As", "As", "Al", "Al", "Al", "Al", "Al", "As", "As", "As", "As", "As", "Ga", "Ga", "Ga", "Ga", "Ga", "As", "As", "As", "As", "As", "Al", "Al", "Al", "Al", "Al", "As", "As", "As", "As", "As", "Ga", "Ga", "Ga", "Ga", "Ga", "As", "As", "As", "As", "As", "Al", "Al", "Al", "Al", "Al", "As", "As", "As", "As", "As", "Ga", "Ga", "Ga", "Ga", "Ga", "As", "As", "As", "As", "As", "Nb", "Nb", "Nb", "Nb", "Nb", "Nb", "Nb", "Nb", "Nb", "C", "C", "C", "C", "C", "C", "C", "C", "C", "Nb", "Nb", "Nb", "Nb", "Nb", "Nb", "Nb", "Nb", "Nb", "C", "C", "C", "C", "C", "C", "C", "C", "C", "Nb", "Nb", "Nb", "Nb", "Nb", "Nb", "Nb", "Nb", "Nb", "C", "C", "C", "C", "C", "C", "C", "C", "C", "Nb", "Nb", "Nb", "Nb", "Nb", "Nb", "Nb", "Nb", "Nb", "C", "C", "C", "C", "C", "C", "C", "C", "C"], "cartesian_positions_angstrom": [[-2.337, 7.653, -15.751], [-5.455, 6.781, -15.765], [-3.246, 4.555, -15.755], [-10.799, 8.108, -15.74], [-7.721, 9.038, -15.752], [2.127, 3.227, -15.741], [-8.597, 5.844, -15.723], [-0.131, 5.435, -15.731], [-0.998, 2.277, -15.705], [-5.92, 8.536, -14.499], [-1.476, 4.095, -14.471], [-6.786, 5.456, -14.45], [1.686, 5.021, -14.441], [-9.041, 7.68, -14.444], [-4.563, 3.216, -14.441], [-3.674, 6.333, -14.423], [0.786, 1.883, -14.396], [-8.108, 10.784, -14.428], [-7.232, 7.27, -13.358], [-5.04, 4.97, -13.351], [-2.779, 2.791, -13.314], [-9.498, 9.456, -13.303], [0.363, 3.716, -13.301], [-4.089, 8.097, -13.297], [-0.514, 0.443, -13.292], [-6.33, 10.292, -13.292], [-1.9, 5.905, -13.272], [-2.253, 7.946, -11.307], [-10.572, 8.107, -11.319], [-5.912, 8.097, -11.301], [-1.604, 3.988, -11.316], [1.94, 3.986, -11.236], [-5.993, 6.008, -9.997], [-6.063, 10.111, -9.944], [-1.977, 5.973, -9.908], [-1.995, 2.009, -9.884], [-10.036, 10.014, -9.862], [-8.023, 6.065, -8.578], [-4.012, 5.972, -8.537], [0.008, 6.062, -8.484], [-8.023, 10.005, -8.479], [-0.002, 2.005, -8.461], [-4.019, 8.037, -7.163], [-0.001, 4.032, -7.078], [-4.032, 4.028, -7.047], [-8.036, 12.029, -7.068], [-8.011, 8.005, -7.068], [-10.031, 8.023, -5.665], [-2.041, 8.033, -5.674], [-5.996, 8.026, -5.678], [2.002, 4.014, -5.657], [-2.009, 4.02, -5.658], [-6.022, 10.037, -4.256], [-2.007, 6.022, -4.256], [-6.022, 6.022, -4.256], [-10.037, 10.037, -4.256], [-2.007, 2.007, -4.256], [-8.029, 6.022, -2.844], [0.0, 6.022, -2.844], [-4.015, 6.022, -2.844], [-8.029, 10.037, -2.844], [0.0, 2.007, -2.844], [-8.029, 8.029, -1.422], [-4.015, 4.015, -1.422], [-4.015, 8.029, -1.422], [0.0, 0.0, -1.422], [0.0, 4.015, -1.422], [-10.037, 8.029, 0.0], [-2.007, 8.029, 0.0], [-6.022, 8.029, 0.0], [2.007, 4.015, 0.0], [-2.007, 4.015, 0.0], [-6.022, 10.037, 1.411], [-2.007, 6.022, 1.411], [-6.022, 6.022, 1.411], [-10.037, 10.037, 1.411], [-2.007, 2.007, 1.411], [-8.029, 6.022, 2.822], [0.0, 6.022, 2.822], [-4.015, 6.022, 2.822], [-8.029, 10.037, 2.822], [0.0, 2.007, 2.822], [-8.029, 8.029, 4.245], [-4.015, 4.015, 4.245], [-4.015, 8.029, 4.245], [0.0, 0.0, 4.245], [0.0, 4.015, 4.245], [-10.043, 8.054, 5.67], [-2.007, 8.028, 5.661], [-6.024, 8.022, 5.652], [2.015, 3.998, 5.676], [-2.002, 4.007, 5.663], [-1.985, 6.018, 7.065], [-1.978, 1.996, 7.07], [-6.03, 10.04, 7.031], [-6.045, 6.021, 7.069], [2.002, 2.011, 7.135], [-4.015, 6.009, 8.438], [0.037, 5.996, 8.478], [-8.073, 6.027, 8.473], [-7.979, 9.985, 8.501], [-0.025, 2.029, 8.563], [-4.012, 3.996, 9.853], [-3.999, 8.015, 9.845], [4.042, 3.964, 9.898], [-7.999, 7.988, 9.948], [-0.044, 4.055, 9.997], [-6.004, 4.082, 11.256], [-5.972, 7.605, 11.326], [-2.116, 4.585, 11.337], [2.019, 3.921, 11.31], [-9.998, 8.324, 11.32], [-7.929, 7.931, 13.289], [-2.483, 6.55, 13.312], [-0.295, 4.329, 13.32], [1.916, 2.101, 13.312], [-5.754, 5.664, 13.314], [-3.466, 3.484, 13.317], [-7.009, 11.075, 13.361], [-4.829, 8.815, 13.325], [-1.282, 1.222, 13.386], [-0.783, 6.106, 14.447], [-3.922, 5.24, 14.414], [-8.375, 9.703, 14.44], [-9.272, 6.588, 14.455], [-1.692, 3.035, 14.473], [-3.047, 8.358, 14.455], [0.537, 0.774, 14.463], [-6.13, 7.509, 14.487], [1.465, 3.923, 14.513], [-4.321, 7.036, 15.723], [-5.27, 3.902, 15.765], [0.151, 2.588, 15.748], [-7.473, 6.158, 15.739], [0.966, 5.727, 15.768], [-2.124, 4.787, 15.754], [-6.6, 9.28, 15.763], [-9.695, 8.373, 15.768], [3.223, 3.462, 15.778], [1.891, 2.127, 17.068], [-7.011, 11.058, 17.07], [-0.342, 4.353, 17.068], [-1.228, 1.233, 17.067], [-2.569, 6.592, 17.058], [-3.46, 3.47, 17.062], [-4.794, 8.815, 17.05], [-5.689, 5.69, 17.049], [-7.916, 7.916, 17.065], [-1.658, 3.005, 18.386], [1.431, 3.907, 18.4], [-3.893, 5.236, 18.375], [-0.8, 6.147, 18.389], [-6.129, 7.454, 18.383], [-3.024, 8.369, 18.393], [-8.366, 9.714, 18.393], [-9.253, 6.593, 18.38], [0.563, 0.777, 18.382], [0.108, 2.577, 19.639], [3.245, 3.476, 19.641], [-2.118, 4.815, 19.634], [0.999, 5.694, 19.645], [-4.343, 7.036, 19.637], [-5.233, 3.92, 19.64], [-6.577, 9.264, 19.634], [-7.469, 6.14, 19.636], [-9.696, 8.376, 19.64], [-3.434, 3.468, 20.9], [-0.339, 4.377, 20.896], [-5.66, 5.703, 20.893], [-2.561, 6.608, 20.891], [-7.901, 7.928, 20.88], [-4.793, 8.829, 20.888], [1.9, 2.15, 20.874], [-7.012, 11.047, 20.903], [-1.207, 1.238, 20.897], [-1.677, 3.027, 22.219], [1.464, 3.926, 22.211], [-3.888, 5.261, 22.23], [-0.776, 6.151, 22.222], [-6.12, 7.483, 22.211], [-2.999, 8.381, 22.22], [-8.353, 9.725, 22.21], [-9.259, 6.582, 22.207], [0.566, 0.795, 22.214]]}}], "notes_on_the_results": {"notes": ["in cell 1 the two interfaces together are rich in the semiconductor's anions, as the search could choose among a face's endings and add atoms; a real contact with fewer to draw on could have another barrier", "the search could add or remove atoms at the chemical potentials given, as if from a reservoir, and the interface energy includes what that gained; had the two crystals been their only source, with pure elements left over or the alloy's proportions shifted, the same cells would give 1.58 J/m², or less if those elements reacted in turn", "along (001) this ordered alloy is a stack of pure planes, and the search tried only three of each face's four endings, so which parent compound's layer meets the contact, and a surplus of up to a plane, may come from that limit or from only a slight preference"]}, "run_times": ["structure search with the learned potential PET-MAD, 6 runs (101 to 236 atoms): 567 to 1,164 s each on 16 vCPUs (AMD EPYC).", "r²SCAN relaxation in our DFT code (184 atoms): 453 s on 16 vCPUs (Intel Xeon).", "r²SCAN single point in our DFT code (184 atoms): 598 s on 60 vCPUs (Intel Xeon)."]}